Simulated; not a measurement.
{"formula": "Bi2Si2O7", "space_group": "C2/m", "property": "point defect", "of": {"defect": "interstitial Bi"}, "method": {"name": "r²SCAN supercell at one k-point, searched from several starting structures in PBEsol, relaxed in VASP, given its energies by single points in our DFT code, corrected for its size, and set against HSE06's band edges", "program": "VASP 6.6.1 for the supercells' structures, with our DFT code for their energies, our DFT code for the band edges and the permittivity, and pydefect 0.10.1 for the correction", "known_error": "This sort of defect wasn't checked systematically, but donors' levels deeper than 0.1 eV were 0.4 eV from measured ones on average, and anion vacancies' 0.6 eV; formation energies were 0.5 eV off for Schottky and Frenkel pairs, nearly all in halides, and a like calculation of neutral oxygen vacancies was 0.8 eV off. All those tests but the oxygen vacancies' had VASP's energies for the supercells, and not our DFT code's. The cells weren't relaxed again in our DFT code, which would usually change the energies only slightly. A capture's relaxation and emission peak are more sensitive to that."}, "notes": ["Charges from +3 to +1 were calculated, in a supercell of 88 atoms whose images lie 10.8 Å apart. There, at one mean-value k-point, away from Γ, VASP relaxed twelve defect structures with PBEsol, and then, with r²SCAN, the best at each charge that the defect held. A relaxation stops, often at its first step in the second functional, once it is predicted to gain under 4 meV more in the first or 8 meV in the second, and that gain is counted. One that runs out of steps may have up to 50 meV left. The size correction (after Kumagai and Oba) uses a static permittivity of 11 to 26 by axis.", "The remaining notes are on the crystal's structure and ground state.", "With spin–orbit coupling a gap in r²SCAN is usually too narrow, so it needn't be nearer the real one than the gap without."], "caution": "Some of these results are doubtful; see the notes after them.", "structure": {"cell": {"a": 7.093, "b": 9.271, "c": 4.714, "beta": 99.98}, "sites": [["Bi", "4g", 0, 0.306, 0], ["Si", "4i", 0.2185, 0, 0.4285], ["O", "2c", 0, 0, 0.5], ["O", "4i", 0.3692, 0, 0.7355], ["O", "8j", 0.2503, 0.1455, 0.251]], "relaxed_in": "r²SCAN", "starting_structure": "a calculated one, made by putting other elements into a structure from the Materials Project or the Crystallography Open Database and relaxing it with the learned potential PET-OMat"}, "values": {"host_band_gap_eV": 3.48, "stable_charges": [3, 1], "further_charges_may_be_stable": true, "transition_levels": [{"charges": "+3/+1", "above_valence_band_eV": 1.47, "below_conduction_band_eV": 2.01}], "formation_energy_with_fermi_level_at_valence_band_top_eV": {"+3": -2.65, "+2": -0.93, "+1": 0.29}, "formation_energy_with_fermi_level_in_mid_gap_eV": 2.03, "growth_for_these_energies": {"favours_the_defect": "most", "chemical_potentials_from_elements_at_0_K_eV": {"Bi": 0.0}, "in_equilibrium_with": ["the phases into which the crystal would decompose, in its place", "elemental Bi"]}, "opposite_growth": {"chemical_potentials_from_elements_at_0_K_eV": {"Bi": -1.9}, "in_equilibrium_with": ["the phases into which the crystal would decompose, in its place", "O₂ gas at 1000 K and 1 bar", "solid SiO₂ from the Materials Project", "solid Bi₄Si₃O₁₂ from the Materials Project"], "adds_to_formation_energy_eV": 1.9}, "capture_of_a_carrier": {"charge_before": 3, "captures": "electron", "zero_phonon_line_eV": 1.76, "relaxation_energy_eV": 1.31, "mean_phonon_energy_meV": 34, "huang_rhys_factor": null, "classical_barrier_to_nonradiative_capture_eV": 0.04, "emission_peak_if_radiative_eV": null, "emission_width_at_300_K_eV": null}}, "ground_state": {"method": "r²SCAN", "program": "our DFT code", "energy_above_hull_meV_per_atom": 53, "magnetic_order": "none"}, "notes_on_the_results": {"notes": ["Aligned by the mean electrostatic potential, HSE06's valence-band top lies 0.52 eV below r²SCAN's, and its conduction-band bottom 0.23 eV above r²SCAN's, whose gap is 2.73 eV with the supercell's settings. These values leave out spin–orbit coupling, which narrows the ground state's gap by 0.46 eV. Unless it is said below, a deep level stays put while those edges move, so its depth changes by that edge's shift.", "The formation energies and levels are from single points in our DFT code with r²SCAN, at the same k-point, on the structures that VASP relaxed: the perfect cell's and the defect's at charges of +3, +2 and +1. The elements' energies are our DFT code's too, as the chemical potentials are. The structures, the spins, the orbitals that decide which states count, the band masses and the relaxation that follows a capture are VASP's. So are r²SCAN's own gap and band edges above, and the energy by which the perfect crystal traps a carrier, which therefore compares only roughly with the energies here.", "The level (+3/+1) takes more than one electron at once (negative U), and there the charge +2 lies 0.26 eV higher. It isn't known whether the defect can turn negative.", "At a charge of +3, it has 6 O at 2.29 to 2.46 Å, and 2 Bi atoms have moved 1.0 Å away from it. At a charge of +1, it has 3 O at 2.24 to 2.39 Å, and one Bi atom has moved 1.4 Å away from it.", "These energies put the crystal 53 meV per atom above its competing phases of other formulas, so it is taken as level with them, which narrows the chemical potentials' range or fixes them.", "At a charge of +3 the defect can capture an electron from the conduction-band bottom, which frees 1.76 eV. The atoms then move, by 16.4 amu^½ Å in mass-weighted distance, and give 1.31 eV to phonons, so the emission peaks at 0.45 eV. Of that relaxation, 0.25 eV is the correction for the cell's size, mostly for the ions' polarisation beyond it. The motion and its forces are only those within the cell. By the forces that set off that motion, the phonons' mean energy is 34 meV, and so the Huang–Rhys factor is 39. That makes the band 0.50 eV wide at half its height in the cold, and 0.65 eV at 300 K. The two states' parabolas cross 0.04 eV up, which is the classical barrier to capture without light. Any error in HSE06's gap passes into these energies. This capture is at the level (+3/+2), 1.73 eV above the valence-band top and 1.76 eV below the conduction-band bottom. That isn't among the levels above, since the state at a charge of +2 misses being stable by 0.26 eV where it comes nearest. In that state, with one unpaired electron and 63% of the atoms' spin on two Bi, it has 4 O at 2.24 to 2.40 Å, and one Bi atom has moved 1.4 Å away from it. Stiff modes rule the phonons' mean energy, and far softer ones the atoms' motion, so that Huang–Rhys factor can't be trusted. By these energies so much of what the capture frees goes to phonons that it would hardly give light, so its peak and width are only for information. The electron is taken from its band's edge, though by this method it first traps itself in this crystal, by 0.45 eV, which would lower the zero-phonon line by as much. In our tests in GaN, this method's emission peaks were 0.15 to 0.9 eV too low.", "At a charge of +3 at least one starting structure didn't settle, or rearranged the whole cell, and is left out. The search stops at a charge of +3, though the defect has more electrons to lose. So a level may be missing, and the formation energy too high where the Fermi level is low.", "These further numbers aren't settled. With a calculated band mass of 0.73 free-electron masses, a hydrogen-like model would bind the electron at a charge of 0 by roughly 0.035 eV.", "No charge more negative than +1 was calculated. The defect may rearrange again to take more carriers, so which of those are stable isn't known.", "These numbers aren't settled, and are only for information. With the Fermi level at the valence-band top, the formation energy came out at 3.73 eV or less at a charge of 0. A bound isn't a run's energy, but that of the next charge with a weakly bound carrier added.", "O₂ is taken as no richer than at 1000 K and 1 bar, and all else is at 0 K. With the Fermi level less than 0.88 eV above the valence-band top its energy is below zero, so it would form until it had pushed the Fermi level back. No growth is in equilibrium with so unstable a crystal. Its own atoms' chemical potentials are on average 0.05 eV higher than those that are used, and one element's may be many times that, which would shift the formation energies, but not the levels.", "The size correction reaches 1.5 eV, so the energy at a charge of +3 is less sure. Each charge's spin was chosen at a k-point that splits degenerate levels, and in PBEsol unless another came close there, so a higher one may be the true one. Only its likeliest places were calculated, so a lower one may have been missed. Only the nearest neighbours are listed, so longer bonds may be left out. In such a compound of Bi, HSE06's gap may be too wide as well as too narrow, and the levels' depths err with it. The edges' error also passes into the formation energies of charged states, and of those with a shallow or localised carrier.", "The remaining notes are on the crystal's structure and ground state.", "Without spin–orbit coupling, a wide gap in r²SCAN of an oxide of Bi is typically within about 10% of the measured edge of absorption."]}, "run_times": {"this_property": ["Our DFT code, r²SCAN single point, 5 runs: from 6 s (11 atoms, 75 k-points) to 86 s (88 atoms, 1 k-point) on 4 vCPUs (Intel Xeon), summing to 4.1 min.", "Our DFT code, HSE06 single point with band energies (11 atoms, 75 k-points, bands at 2 k-points): 27 s on 16 vCPUs (AMD EPYC).", "Our DFT code, r²SCAN single point with band energies (11 atoms, 128 k-points, bands at 4 k-points): 7 s on 4 vCPUs (Intel Xeon 6975P-C).", "Our DFT code, r²SCAN DFPT Γ-point phonons, permittivity and Born charges with their ground state (11 atoms, 96 k-points, further k-points of its own for the field's response): 25 s on 16 vCPUs (AMD EPYC).", "pydefect, finite-size charge corrections, 17 runs: 2 to 3 s each on 4 vCPUs, summing to 39 s.", "Its runs, timed or not, include those on the perfect crystal, and any on an element, but not those behind its hull of competing phases."]}}